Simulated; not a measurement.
{"formula": "Pt2TaGa", "space_group": "P6_3/mmc", "property": "optical response and colour of a metal", "method": {"name": "r²SCAN", "program": "dft", "known_error": "In our tests on 21 metals, its reflectance near 633 nm missed the measured one by 4 percentage points in the median, but by 19 to 28 in copper, TiN and AuAl₂, and in an earlier test by 38 in VN."}, "notes": ["The spectrum is that of independent particles, without local fields or spin–orbit coupling. The free electrons' damping isn't calculated, but taken as 0.1 eV. The transitions between bands are smeared by 0.1 eV, and their lifetimes, which would smooth peaks and dips, are left out.", "A reflectance is a flat surface's at normal incidence, and the colour is that of its mirror reflection in daylight. They and ε are means over polarisations. The film is free-standing and has that mean ε, and the sunlight is AM1.5G. The sphere is far smaller than the wavelength, and a value for a range is a mean over photon energy. The dip is the lowest clear local minimum from 390 to 750 nm, and its place is only rough.", "The lowest plasmon is taken as the first energy at which ε₁ rises through zero with an ε₂ under 2, or under 5 if that zero is sharp. The strongest peak of energy loss can lie far higher. Over 8 eV ε₁ often grazes zero, so the plasmon can be many eV wide, and another zero could have counted. Its energy hasn't been tested against measurement."], "structure": {"cell": {"a": 4.251, "c": 8.332}, "sites": [["Pt", "4f", "1/3", "2/3", 0.5883], ["Ta", "2c", "1/3", "2/3", 0.25], ["Ga", "2a", 0, 0, 0]], "relaxed_in": "r²SCAN", "starting_structure": "a calculated one from the Alexandria database"}, "values": {"unscreened_plasma_energy_of_free_electrons_eV": 2.8, "least_unscreened_plasma_energy_over_polarisations_eV": 2.37, "polarisation_of_plasmon_and_onset": "across c", "lowest_plasmon_eV": 14.97, "interband_onset_eV": null, "reflectance_percent": {"450 nm": 50, "550 nm": 49, "633 nm": 40, "650 nm": 39}, "permittivity_at_633_nm": {"ε1": 16, "ε2": 9.3}, "dip_in_reflectance": {"wavelength_nm": 680, "reflectance_percent": 39}, "interband_ε2": {"0.5 eV": 2.1, "0.75 eV": 5.2, "1 eV": 15, "1.25 eV": 26, "1.5 eV": 18, "2 eV": 9.3, "3 eV": 20, "5 eV": 12}, "colour_CIELAB": {"L*": 74, "a*": -6, "b*": -3, "C*": 7}, "sunlight_absorbed_by_an_opaque_piece_percent": 53, "daylight_through_a_10_nm_film_percent": 23, "width_of_hyperbolic_range_eV": 0.0, "absorption_of_a_small_sphere_in_water_um2_per_um3": {"400 to 700 nm": 7.1, "700 to 1350 nm": 4.0}, "mean_interband_ε2_from_800_to_2500_nm": 14}, "ground_state": {"method": "r²SCAN", "program": "dft", "energy_above_hull_meV_per_atom": 89, "magnetic_order": "none"}, "notes_on_the_results": {"notes": ["The free electrons' plasma energy is 2.80 eV (3.0 across c and 2.4 along c). The plasmon is given for light polarised across c, where the crystal conducts best. That polarisation's ε₁ first rises through zero at 0.54 eV, but with an ε₂ of 8.1 that is too damped to count as a plasmon. The lowest zero that is sharp, or has little loss, is the plasmon at 14.97 eV.", "Up to 8 eV, the mean ε₂ of the transitions between bands has local peaks of 26 at 1.3 eV, 26 at 2.5 eV and 23 at 3.7 eV. For light polarised across c, the ε₂ of the transitions between bands is already over 1 at 0.3 eV, the lowest energy that is looked at, so no onset is given. A clear window, in which it stays under 1 just above the plasmon, is looked for only where the plasmon lies under 5 eV.", "At 633 nm, depending on the polarisation, it reflects 38% across c and 45% along c, a contrast of 6 points by the unrounded values.", "Between 0.5 and 5 eV, a small sphere of it in water absorbs with its most prominent peak at 0.52 eV, where its cross-section for each volume is 4.8 μm² per μm³ and ε is −2.2 + 8.6i for the polarisation that absorbs most. By 5 eV that cross-section has risen further, to 39. The sphere's plasmon needs ε₁ near −3.5 and a small ε₂.", "From 4.59 eV to 5.90 eV, ε₁ is negative for one polarisation and positive for another, and that is the widest of several such stretches. But to count as hyperbolic it has to be larger in size than ε₂ in both, and no such range is 0.05 eV wide. Within that stretch it comes nearest at 4.80 eV, where ε is 1.4 + 10i across c and −1.5 + 11i along c."]}, "run_times": {"this_property": ["r²SCAN single point with independent-particle optics (8 atoms, 600 k-points, 134 bands, k·p interpolation between the k-points): 72 s on 4 vCPUs (AMD EPYC)."]}}